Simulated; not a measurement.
{"material": "amorphous Ta₀.₇In₀.₃O₂.₂ on 4H-SiC", "family": "amorphous insulators on GaN and silicon carbide", "design": {"channel": "4H-SiC", "host": "Ta", "guest": "In", "share": 0.3, "nitrogen": 0}, "what": "one periodic stack of amorphous Ta₀.₇In₀.₃O₂.₂ and 4H-SiC(0001), with two interfaces", "formula": "In9Ta21C120H24O78Si120", "method": "Quenched from the melt with the learned potential PET-MAD, and partly relaxed in r²SCAN with the channel's inner planes held. The barriers use this stack's line-up, HSE06 edges for the channel, and dielectric-dependent PBE0 edges for the vibrating glass. The channel is two mirrored halves, whose backs are capped with hydrogen and face each other across a gap.", "check_against_measurements": {"summary": "Barriers for holes were compared with 18 photoemission values from three groups, mostly of simple oxides on GaN. A change of insulator within one group's values was 0.63 eV off, against 1.03 eV for predicting no change, but among the metal oxides alone it was hardly better than predicting no change. Barriers for electrons failed the same check (1.6 eV off, no better than no change), and oxynitrides, the interface's own dipole and the other properties are unchecked.", "properties": {"barrier for holes": {"bar": "missed, with an error in a change of 0.63 eV, where 0.5 was allowed and predicting no change gives 1.03", "least_change_taken_as_resolved": "0.65 eV"}}, "failed": {"barrier for electrons": "an error in a change of 1.63 eV, against a bar of 0.50 and 1.60 for predicting no change"}}, "known_limit": "Against 12 measured cases on GaN and SiC, ten of this method's conduction edges were within about 0.8 eV, as often high as low. MgO's was about 3 eV too low, and that of an oxide of Al and Ti 1.5 eV too high. So a change in the barrier for electrons between insulators was no better than predicting none.", "caveats": ["By our own rule, a cell is partly crystallised if its cations' strongest Bragg peak is over half a perfect crystal's. Glassy ones have 0.15 to 0.4 of it, and some lie between.", "The hybrid's gaps of these glasses can miss those of real films by about 2 eV either way. Silica's is 9.9 eV against a measured 8.9 (Afanas'ev and Stesmans, 2000), and MgO's barriers on GaN are 2.3 eV for holes and 0.1 for electrons, against a measured 1.2 and 2.8 (Supardan and colleagues, 2019)."], "quench_ps": 13.8, "partly_crystallised": false, "strongest_bragg_peak_of_the_cations": 0.314, "barriers_ev": {"electrons": -0.135, "holes": 2.411}, "r2scan_gap_at_one_k_point_ev": 1.536, "largest_force_left_ev_angstrom": 0.822, "structure_from_learned_potential": {"lattice_angstrom": [[9.228, 5.328, 0.0], [-9.228, 5.328, 0.0], [0.0, 0.0, 45.522]], "sites_fractional": [["Si", 0.0025, 0.5021, 0.6025], ["Si", 0.1656, 0.8332, 0.6005], ["Si", 0.0021, 0.001, 0.6037], ["Si", 0.1669, 0.3361, 0.6028], ["Si", 0.3357, 0.6754, 0.6006], ["Si", 0.3317, 0.1629, 0.6028], ["Si", 0.4976, 0.5, 0.6029], ["Si", 0.6612, 0.8359, 0.605], ["Si", 0.5003, 0.0016, 0.6014], ["Si", 0.6628, 0.3359, 0.6022], ["Si", 0.8282, 0.6646, 0.6036], ["Si", 0.8345, 0.17, 0.6035], ["C", 0.165, 0.6667, 0.5875], ["C", 0.333, 0.9998, 0.5873], ["C", 0.1671, 0.1685, 0.589], ["C", 0.3327, 0.5032, 0.589], ["C", 0.502, 0.8372, 0.5871], ["C", 0.4964, 0.3329, 0.5885], ["C", 0.6641, 0.6693, 0.5895], ["C", 0.8326, 0.001, 0.5906], ["C", 0.6684, 0.1706, 0.589], ["C", 0.8337, 0.501, 0.5889], ["C", 0.9962, 0.8323, 0.589], ["C", 0.9999, 0.3344, 0.5885], ["Si", 0.166, 0.6663, 0.5464], ["Si", 0.3334, 0.0001, 0.5465], ["Si", 0.1667, 0.167, 0.5473], ["Si", 0.3333, 0.5002, 0.5471], ["Si", 0.5008, 0.834, 0.5465], ["Si", 0.4991, 0.3331, 0.547], ["Si", 0.6662, 0.6677, 0.5476], ["Si", 0.8329, 0.9999, 0.5479], ["Si", 0.6674, 0.1676, 0.5472], ["Si", 0.8336, 0.5003, 0.5472], ["Si", 0.9987, 0.833, 0.5472], ["Si", 0.9997, 0.3332, 0.5471], ["C", 0.1667, 0.5, 0.533], ["C", 0.3333, 0.8333, 0.533], ["C", 0.1667, 1.0, 0.533], ["C", 0.3333, 0.3333, 0.533], ["C", 0.5, 0.6667, 0.533], ["C", 0.5, 0.1667, 0.533], ["C", 0.6667, 0.5, 0.533], ["C", 0.8333, 0.8333, 0.533], ["C", 0.6667, 1.0, 0.533], ["C", 0.8333, 0.3333, 0.533], ["C", 0.0, 0.6667, 0.533], ["C", 0.0, 0.1667, 0.533], ["Si", 0.1667, 0.5, 0.4914], ["Si", 0.3333, 0.8333, 0.4914], ["Si", 0.1667, 1.0, 0.4914], ["Si", 0.3333, 0.3333, 0.4914], ["Si", 0.5, 0.6667, 0.4914], ["Si", 0.5, 0.1667, 0.4914], ["Si", 0.6667, 0.5, 0.4914], ["Si", 0.8333, 0.8333, 0.4914], ["Si", 0.6667, 1.0, 0.4914], ["Si", 0.8333, 0.3333, 0.4914], ["Si", 0.0, 0.6667, 0.4914], ["Si", 0.0, 0.1667, 0.4914], ["C", 0.1667, 0.6667, 0.4775], ["C", 0.3333, 0.0, 0.4775], ["C", 0.1667, 0.1667, 0.4775], ["C", 0.3333, 0.5, 0.4775], ["C", 0.5, 0.8333, 0.4775], ["C", 0.5, 0.3333, 0.4775], ["C", 0.6667, 0.6667, 0.4775], ["C", 0.8333, 0.0, 0.4775], ["C", 0.6667, 0.1667, 0.4775], ["C", 0.8333, 0.5, 0.4775], ["C", 0.0, 0.8333, 0.4775], ["C", 0.0, 0.3333, 0.4775], ["Si", 0.1667, 0.6667, 0.4361], ["Si", 0.3333, 0.0, 0.4361], ["Si", 0.1667, 0.1667, 0.4361], ["Si", 0.3333, 0.5, 0.4361], ["Si", 0.5, 0.8333, 0.4361], ["Si", 0.5, 0.3333, 0.4361], ["Si", 0.6667, 0.6667, 0.4361], ["Si", 0.8333, 0.0, 0.4361], ["Si", 0.6667, 0.1667, 0.4361], ["Si", 0.8333, 0.5, 0.4361], ["Si", 0.0, 0.8333, 0.4361], ["Si", 0.0, 0.3333, 0.4361], ["C", 1.0, 0.5, 0.4224], ["C", 0.1667, 0.8333, 0.4224], ["C", 0.0, 0.0, 0.4224], ["C", 0.1667, 0.3333, 0.4224], ["C", 0.3333, 0.6667, 0.4224], ["C", 0.3333, 0.1667, 0.4224], ["C", 0.5, 0.5, 0.4224], ["C", 0.6667, 0.8333, 0.4224], ["C", 0.5, 1.0, 0.4224], ["C", 0.6667, 0.3333, 0.4224], ["C", 0.8333, 0.6667, 0.4224], ["C", 0.8333, 0.1667, 0.4224], ["Si", 1.0, 0.5, 0.3808], ["Si", 0.1667, 0.8333, 0.3808], ["Si", 0.0, 0.0, 0.3808], ["Si", 0.1667, 0.3333, 0.3808], ["Si", 0.3333, 0.6667, 0.3808], ["Si", 0.3333, 0.1667, 0.3808], ["Si", 0.5, 0.5, 0.3808], ["Si", 0.6667, 0.8333, 0.3808], ["Si", 0.5, 1.0, 0.3808], ["Si", 0.6667, 0.3333, 0.3808], ["Si", 0.8333, 0.6667, 0.3808], ["Si", 0.8333, 0.1667, 0.3808], ["C", 0.1667, 0.6667, 0.3669], ["C", 0.3333, 0.0, 0.3669], ["C", 0.1667, 0.1667, 0.3669], ["C", 0.3333, 0.5, 0.3669], ["C", 0.5, 0.8333, 0.3669], ["C", 0.5, 0.3333, 0.3669], ["C", 0.6667, 0.6667, 0.3669], ["C", 0.8333, 0.0, 0.3669], ["C", 0.6667, 0.1667, 0.3669], ["C", 0.8333, 0.5, 0.3669], ["C", 0.0, 0.8333, 0.3669], ["C", 0.0, 0.3333, 0.3669], ["H", 0.1667, 0.6667, 0.3434], ["H", 0.3333, 0.0, 0.3434], ["H", 0.1667, 0.1667, 0.3434], ["H", 0.3333, 0.5, 0.3434], ["H", 0.5, 0.8333, 0.3434], ["H", 0.5, 0.3333, 0.3434], ["H", 0.6667, 0.6667, 0.3434], ["H", 0.8333, 0.0, 0.3434], ["H", 0.6667, 0.1667, 0.3434], ["H", 0.8333, 0.5, 0.3434], ["H", 0.0, 0.8333, 0.3434], ["H", 0.0, 0.3333, 0.3434], ["Si", 1.0, 0.5032, 0.0011], ["Si", 0.171, 0.8343, 0.0003], ["Si", 0.0008, 0.9998, 0.9979], ["Si", 0.1702, 0.334, 0.9992], ["Si", 0.3313, 0.6646, 0.0013], ["Si", 0.3369, 0.1631, 0.9996], ["Si", 0.4969, 0.5007, 0.9984], ["Si", 0.6689, 0.8403, 0.9992], ["Si", 0.5004, 0.9973, 0.0023], ["Si", 0.6701, 0.3376, 0.9988], ["Si", 0.8333, 0.6651, 0.9983], ["Si", 0.8321, 0.1666, 1.0], ["C", 0.1668, 0.6674, 0.0152], ["C", 0.3343, 0.9987, 0.0153], ["C", 0.1694, 0.1661, 0.013], ["C", 0.3337, 0.4999, 0.0146], ["C", 0.4999, 0.8308, 0.0149], ["C", 0.5013, 0.3352, 0.0127], ["C", 0.6669, 0.6686, 0.012], ["C", 0.836, 0.0021, 0.0142], ["C", 0.666, 0.1689, 0.0143], ["C", 0.833, 0.501, 0.0146], ["C", 0.0008, 0.832, 0.0128], ["C", 0.0015, 0.3344, 0.0131], ["Si", 0.1666, 0.6669, 0.0557], ["Si", 0.3331, 0.9997, 0.0557], ["Si", 0.167, 0.1663, 0.0544], ["Si", 0.3336, 0.4997, 0.0553], ["Si", 0.5002, 0.8326, 0.0556], ["Si", 0.5002, 0.3338, 0.0544], ["Si", 0.6668, 0.6671, 0.0541], ["Si", 0.8341, 0.0003, 0.0549], ["Si", 0.6667, 0.1676, 0.0552], ["Si", 0.833, 0.5003, 0.0552], ["Si", 0.9998, 0.8329, 0.0544], ["Si", 0.0004, 0.3333, 0.0547], ["C", 0.1667, 0.5, 0.069], ["C", 0.3333, 0.8333, 0.069], ["C", 0.1667, 1.0, 0.069], ["C", 0.3333, 0.3333, 0.069], ["C", 0.5, 0.6667, 0.069], ["C", 0.5, 0.1667, 0.069], ["C", 0.6667, 0.5, 0.069], ["C", 0.8333, 0.8333, 0.069], ["C", 0.6667, 1.0, 0.069], ["C", 0.8333, 0.3333, 0.069], ["C", 0.0, 0.6667, 0.069], ["C", 0.0, 0.1667, 0.069], ["Si", 0.1667, 0.5, 0.1106], ["Si", 0.3333, 0.8333, 0.1106], ["Si", 0.1667, 1.0, 0.1106], ["Si", 0.3333, 0.3333, 0.1106], ["Si", 0.5, 0.6667, 0.1106], ["Si", 0.5, 0.1667, 0.1106], ["Si", 0.6667, 0.5, 0.1106], ["Si", 0.8333, 0.8333, 0.1106], ["Si", 0.6667, 1.0, 0.1106], ["Si", 0.8333, 0.3333, 0.1106], ["Si", 0.0, 0.6667, 0.1106], ["Si", 0.0, 0.1667, 0.1106], ["C", 0.1667, 0.6667, 0.1245], ["C", 0.3333, 0.0, 0.1245], ["C", 0.1667, 0.1667, 0.1245], ["C", 0.3333, 0.5, 0.1245], ["C", 0.5, 0.8333, 0.1245], ["C", 0.5, 0.3333, 0.1245], ["C", 0.6667, 0.6667, 0.1245], ["C", 0.8333, 0.0, 0.1245], ["C", 0.6667, 0.1667, 0.1245], ["C", 0.8333, 0.5, 0.1245], ["C", 0.0, 0.8333, 0.1245], ["C", 0.0, 0.3333, 0.1245], ["Si", 0.1667, 0.6667, 0.1659], ["Si", 0.3333, 0.0, 0.1659], ["Si", 0.1667, 0.1667, 0.1659], ["Si", 0.3333, 0.5, 0.1659], ["Si", 0.5, 0.8333, 0.1659], ["Si", 0.5, 0.3333, 0.1659], ["Si", 0.6667, 0.6667, 0.1659], ["Si", 0.8333, 0.0, 0.1659], ["Si", 0.6667, 0.1667, 0.1659], ["Si", 0.8333, 0.5, 0.1659], ["Si", 0.0, 0.8333, 0.1659], ["Si", 0.0, 0.3333, 0.1659], ["C", 1.0, 0.5, 0.1796], ["C", 0.1667, 0.8333, 0.1796], ["C", 0.0, 0.0, 0.1796], ["C", 0.1667, 0.3333, 0.1796], ["C", 0.3333, 0.6667, 0.1796], ["C", 0.3333, 0.1667, 0.1796], ["C", 0.5, 0.5, 0.1796], ["C", 0.6667, 0.8333, 0.1796], ["C", 0.5, 1.0, 0.1796], ["C", 0.6667, 0.3333, 0.1796], ["C", 0.8333, 0.6667, 0.1796], ["C", 0.8333, 0.1667, 0.1796], ["Si", 1.0, 0.5, 0.2212], ["Si", 0.1667, 0.8333, 0.2212], ["Si", 0.0, 0.0, 0.2212], ["Si", 0.1667, 0.3333, 0.2212], ["Si", 0.3333, 0.6667, 0.2212], ["Si", 0.3333, 0.1667, 0.2212], ["Si", 0.5, 0.5, 0.2212], ["Si", 0.6667, 0.8333, 0.2212], ["Si", 0.5, 1.0, 0.2212], ["Si", 0.6667, 0.3333, 0.2212], ["Si", 0.8333, 0.6667, 0.2212], ["Si", 0.8333, 0.1667, 0.2212], ["C", 0.1667, 0.6667, 0.2351], ["C", 0.3333, 0.0, 0.2351], ["C", 0.1667, 0.1667, 0.2351], ["C", 0.3333, 0.5, 0.2351], ["C", 0.5, 0.8333, 0.2351], ["C", 0.5, 0.3333, 0.2351], ["C", 0.6667, 0.6667, 0.2351], ["C", 0.8333, 0.0, 0.2351], ["C", 0.6667, 0.1667, 0.2351], ["C", 0.8333, 0.5, 0.2351], ["C", 0.0, 0.8333, 0.2351], ["C", 0.0, 0.3333, 0.2351], ["H", 0.1667, 0.6667, 0.2586], ["H", 0.3333, 0.0, 0.2586], ["H", 0.1667, 0.1667, 0.2586], ["H", 0.3333, 0.5, 0.2586], ["H", 0.5, 0.8333, 0.2586], ["H", 0.5, 0.3333, 0.2586], ["H", 0.6667, 0.6667, 0.2586], ["H", 0.8333, 0.0, 0.2586], ["H", 0.6667, 0.1667, 0.2586], ["H", 0.8333, 0.5, 0.2586], ["H", 0.0, 0.8333, 0.2586], ["H", 0.0, 0.3333, 0.2586], ["O", 0.4679, 0.8834, 0.8488], ["O", 0.0011, 0.527, 0.9658], ["Ta", 0.8224, 0.503, 0.9335], ["Ta", 0.174, 0.6603, 0.9372], ["In", 0.0044, 0.1568, 0.6657], ["In", 0.1824, 0.4318, 0.8402], ["O", 0.6683, 0.8678, 0.9644], ["In", 0.3946, 0.069, 0.7621], ["O", 0.9273, 0.7419, 0.852], ["O", 0.329, 0.8559, 0.7856], ["O", 0.1521, 0.2589, 0.9084], ["Ta", 0.7178, 0.1384, 0.7286], ["O", 0.4054, 0.3181, 0.9138], ["O", 0.4157, 0.579, 0.9053], ["O", 0.9971, 0.3285, 0.8654], ["O", 0.8443, 0.1822, 0.6405], ["O", 0.3581, 0.3924, 0.7992], ["O", 0.8325, 0.4668, 0.8315], ["O", 0.0379, 0.8017, 0.7924], ["O", 0.0017, 0.9974, 0.9633], ["Ta", 0.2961, 0.3044, 0.7128], ["O", 0.1864, 0.3428, 0.9642], ["O", 0.2323, 0.025, 0.9114], ["O", 0.5713, 0.173, 0.7345], ["O", 0.8801, 0.2694, 0.7016], ["O", 0.1643, 0.3429, 0.6391], ["O", 0.3417, 0.6998, 0.636], ["O", 0.2885, 0.3231, 0.8543], ["O", 0.0086, 0.6558, 0.9199], ["O", 0.5074, 0.9988, 0.6367], ["In", 0.5182, 0.7467, 0.8741], ["O", 0.0896, 0.5579, 0.7013], ["O", 0.4733, 0.4267, 0.6975], ["In", 0.9305, 0.8927, 0.9208], ["O", 0.8269, 0.6483, 0.9626], ["O", 0.8037, 0.6414, 0.6392], ["In", 0.5215, 0.5949, 0.8147], ["O", 0.7424, 0.4449, 0.6895], ["O", 0.3267, 0.1378, 0.6383], ["O", 0.6384, 0.8413, 0.6409], ["O", 0.612, 0.868, 0.9096], ["O", 0.8498, 0.104, 0.9127], ["O", 0.9927, 0.0949, 0.7655], ["Ta", 0.2288, 0.9765, 0.6662], ["O", 0.355, 0.1399, 0.9649], ["Ta", 0.6505, 0.5209, 0.6672], ["O", 0.3165, 0.8228, 0.9176], ["O", 0.9182, 0.0137, 0.701], ["O", 0.8111, 0.16, 0.9652], ["O", 0.581, 0.4394, 0.8302], ["O", 0.1674, 0.8361, 0.6361], ["O", 0.8013, 0.8233, 0.7462], ["O", 0.1347, 0.5985, 0.8244], ["O", 0.4045, 0.6935, 0.6879], ["O", 0.9435, 0.7093, 0.7339], ["Ta", 0.8872, 0.8277, 0.7075], ["O", 0.614, 0.7756, 0.7914], ["O", 0.4832, 0.1791, 0.7993], ["Ta", 0.7575, 0.5613, 0.8552], ["O", 0.2141, 0.892, 0.8389], ["O", 0.3068, 0.223, 0.7501], ["Ta", 0.3335, 0.4304, 0.9311], ["O", 0.5008, 0.4935, 0.6387], ["Ta", 0.4054, 0.2582, 0.8242], ["Ta", 0.1653, 0.2433, 0.7789], ["O", 0.8752, 0.3168, 0.7544], ["In", 0.9535, 0.4432, 0.7983], ["Ta", 0.0461, 0.4152, 0.7279], ["O", 0.4767, 0.497, 0.9629], ["O", 0.0509, 0.8561, 0.6864], ["Ta", 0.0471, 0.9155, 0.8307], ["O", 0.0174, 0.0059, 0.6394], ["O", 0.2002, 0.386, 0.7462], ["Ta", 0.3666, 0.0095, 0.9357], ["O", 0.1523, 0.4874, 0.9201], ["O", 0.0856, 0.5675, 0.7606], ["O", 0.2256, 0.9255, 0.7384], ["O", 0.5533, 0.095, 0.9195], ["O", 0.4994, 0.9845, 0.9668], ["O", 0.7387, 0.5125, 0.896], ["O", 0.6907, 0.3624, 0.9633], ["Ta", 0.7902, 0.9224, 0.7774], ["O", 0.0869, 0.0384, 0.8638], ["Ta", 0.9884, 0.2967, 0.9045], ["Ta", 0.5031, 0.8667, 0.6678], ["O", 0.7157, 0.6959, 0.6891], ["Ta", 0.6706, 0.013, 0.9361], ["Ta", 0.3055, 0.7933, 0.8248], ["O", 0.1476, 0.3452, 0.6952], ["Ta", 0.2627, 0.1828, 0.8851], ["O", 0.3091, 0.6533, 0.966], ["O", 0.8622, 0.3615, 0.9187], ["O", 0.8914, 0.9335, 0.8132], ["O", 0.3724, 0.6258, 0.8386], ["O", 0.0673, 0.3228, 0.8023], ["O", 0.1977, 0.1193, 0.8076], ["In", 0.8295, 0.3537, 0.6627], ["O", 0.405, 0.172, 0.8606], ["O", 0.014, 0.5027, 0.6391], ["O", 0.7065, 0.0327, 0.7625], ["O", 0.2317, 0.1397, 0.6913], ["In", 0.2121, 0.539, 0.6652], ["O", 0.3581, 0.9308, 0.6825], ["O", 0.6533, 0.6718, 0.8545], ["Ta", 0.0983, 0.758, 0.7578], ["O", 0.1974, 0.8383, 0.9646], ["O", 0.6354, 0.9948, 0.6983], ["O", 0.6584, 0.3466, 0.6381]]}, "structure_after_r2scan": {"lattice_angstrom": [[9.228, 5.328, 0.0], [-9.228, 5.328, 0.0], [0.0, 0.0, 45.522]], "sites_fractional": [["Si", 0.0017, 0.4995, 0.6021], ["Si", 0.1648, 0.8308, 0.5997], ["Si", 0.0013, 0.9987, 0.603], ["Si", 0.166, 0.3332, 0.6023], ["Si", 0.3348, 0.6732, 0.6], ["Si", 0.331, 0.1601, 0.6023], ["Si", 0.4972, 0.4976, 0.6023], ["Si", 0.6608, 0.833, 0.6039], ["Si", 0.4999, 0.9988, 0.6009], ["Si", 0.6621, 0.3335, 0.6016], ["Si", 0.828, 0.6625, 0.6028], ["Si", 0.8338, 0.1673, 0.6029], ["C", 0.1644, 0.6645, 0.5872], ["C", 0.3327, 0.9976, 0.5871], ["C", 0.1667, 0.1664, 0.5888], ["C", 0.3323, 0.5012, 0.589], ["C", 0.5012, 0.8348, 0.5867], ["C", 0.4956, 0.3306, 0.5883], ["C", 0.6638, 0.6669, 0.5892], ["C", 0.8321, 0.9988, 0.5902], ["C", 0.6675, 0.1685, 0.5888], ["C", 0.8332, 0.4989, 0.5887], ["C", 0.9957, 0.8303, 0.5887], ["C", 0.9994, 0.3322, 0.5883], ["Si", 0.1658, 0.6659, 0.5462], ["Si", 0.3334, 0.9997, 0.5463], ["Si", 0.1667, 0.1667, 0.5471], ["Si", 0.3332, 0.4999, 0.547], ["Si", 0.5006, 0.8335, 0.5462], ["Si", 0.4988, 0.3325, 0.5468], ["Si", 0.6661, 0.6671, 0.5473], ["Si", 0.8329, 0.9996, 0.5476], ["Si", 0.6672, 0.1672, 0.547], ["Si", 0.8336, 0.4999, 0.547], ["Si", 0.9985, 0.8326, 0.547], ["Si", 0.9996, 0.3329, 0.5469], ["C", 0.1667, 0.5, 0.533], ["C", 0.3333, 0.8333, 0.533], ["C", 0.1667, 1.0, 0.533], ["C", 0.3333, 0.3333, 0.533], ["C", 0.5, 0.6667, 0.533], ["C", 0.5, 0.1667, 0.533], ["C", 0.6667, 0.5, 0.533], ["C", 0.8333, 0.8333, 0.533], ["C", 0.6667, 1.0, 0.533], ["C", 0.8333, 0.3333, 0.533], ["C", 0.0, 0.6667, 0.533], ["C", 0.0, 0.1667, 0.533], ["Si", 0.1667, 0.5, 0.4914], ["Si", 0.3333, 0.8333, 0.4914], ["Si", 0.1667, 1.0, 0.4914], ["Si", 0.3333, 0.3333, 0.4914], ["Si", 0.5, 0.6667, 0.4914], ["Si", 0.5, 0.1667, 0.4914], ["Si", 0.6667, 0.5, 0.4914], ["Si", 0.8333, 0.8333, 0.4914], ["Si", 0.6667, 1.0, 0.4914], ["Si", 0.8333, 0.3333, 0.4914], ["Si", 0.0, 0.6667, 0.4914], ["Si", 0.0, 0.1667, 0.4914], ["C", 0.1667, 0.6667, 0.4775], ["C", 0.3333, 0.0, 0.4775], ["C", 0.1667, 0.1667, 0.4775], ["C", 0.3333, 0.5, 0.4775], ["C", 0.5, 0.8333, 0.4775], ["C", 0.5, 0.3333, 0.4775], ["C", 0.6667, 0.6667, 0.4775], ["C", 0.8333, 0.0, 0.4775], ["C", 0.6667, 0.1667, 0.4775], ["C", 0.8333, 0.5, 0.4775], ["C", 0.0, 0.8333, 0.4775], ["C", 0.0, 0.3333, 0.4775], ["Si", 0.1667, 0.6667, 0.4361], ["Si", 0.3333, 0.0, 0.4361], ["Si", 0.1667, 0.1667, 0.4361], ["Si", 0.3333, 0.5, 0.4361], ["Si", 0.5, 0.8333, 0.4361], ["Si", 0.5, 0.3333, 0.4361], ["Si", 0.6667, 0.6667, 0.4361], ["Si", 0.8333, 0.0, 0.4361], ["Si", 0.6667, 0.1667, 0.4361], ["Si", 0.8333, 0.5, 0.4361], ["Si", 0.0, 0.8333, 0.4361], ["Si", 0.0, 0.3333, 0.4361], ["C", 1.0, 0.5, 0.4224], ["C", 0.1667, 0.8333, 0.4224], ["C", 0.0, 0.0, 0.4224], ["C", 0.1667, 0.3333, 0.4224], ["C", 0.3333, 0.6667, 0.4224], ["C", 0.3333, 0.1667, 0.4224], ["C", 0.5, 0.5, 0.4224], ["C", 0.6667, 0.8333, 0.4224], ["C", 0.5, 1.0, 0.4224], ["C", 0.6667, 0.3333, 0.4224], ["C", 0.8333, 0.6667, 0.4224], ["C", 0.8333, 0.1667, 0.4224], ["Si", 1.0, 0.5, 0.3808], ["Si", 0.1667, 0.8333, 0.3808], ["Si", 0.0, 0.0, 0.3808], ["Si", 0.1667, 0.3333, 0.3808], ["Si", 0.3333, 0.6667, 0.3808], ["Si", 0.3333, 0.1667, 0.3808], ["Si", 0.5, 0.5, 0.3808], ["Si", 0.6667, 0.8333, 0.3808], ["Si", 0.5, 1.0, 0.3808], ["Si", 0.6667, 0.3333, 0.3808], ["Si", 0.8333, 0.6667, 0.3808], ["Si", 0.8333, 0.1667, 0.3808], ["C", 0.1667, 0.6667, 0.3669], ["C", 0.3333, 0.0, 0.3669], ["C", 0.1667, 0.1667, 0.3669], ["C", 0.3333, 0.5, 0.3669], ["C", 0.5, 0.8333, 0.3669], ["C", 0.5, 0.3333, 0.3669], ["C", 0.6667, 0.6667, 0.3669], ["C", 0.8333, 0.0, 0.3669], ["C", 0.6667, 0.1667, 0.3669], ["C", 0.8333, 0.5, 0.3669], ["C", 0.0, 0.8333, 0.3669], ["C", 0.0, 0.3333, 0.3669], ["H", 0.1667, 0.6667, 0.3434], ["H", 0.3333, 0.0, 0.3434], ["H", 0.1667, 0.1667, 0.3434], ["H", 0.3333, 0.5, 0.3434], ["H", 0.5, 0.8333, 0.3434], ["H", 0.5, 0.3333, 0.3434], ["H", 0.6667, 0.6667, 0.3434], ["H", 0.8333, 0.0, 0.3434], ["H", 0.6667, 0.1667, 0.3434], ["H", 0.8333, 0.5, 0.3434], ["H", 0.0, 0.8333, 0.3434], ["H", 0.0, 0.3333, 0.3434], ["Si", 0.9996, 0.5036, 0.0004], ["Si", 0.1678, 0.8353, 0.0008], ["Si", 0.9983, 0.0014, 0.999], ["Si", 0.171, 0.3355, 0.9984], ["Si", 0.3304, 0.6661, 0.001], ["Si", 0.3358, 0.1643, 0.0007], ["Si", 0.4989, 0.4998, 0.9997], ["Si", 0.6668, 0.8396, 0.9993], ["Si", 0.4978, 0.9978, 0.0019], ["Si", 0.6682, 0.3375, 1.0], ["Si", 0.8327, 0.6674, 0.999], ["Si", 0.83, 0.1665, 0.9994], ["C", 0.1655, 0.668, 0.0145], ["C", 0.3328, 0.9988, 0.015], ["C", 0.168, 0.1673, 0.0126], ["C", 0.334, 0.5012, 0.0137], ["C", 0.4985, 0.832, 0.0142], ["C", 0.5006, 0.3345, 0.0135], ["C", 0.6666, 0.6693, 0.0119], ["C", 0.8338, 0.0025, 0.0138], ["C", 0.6647, 0.1685, 0.0137], ["C", 0.8334, 0.5022, 0.014], ["C", 0.9992, 0.834, 0.0129], ["C", 0.0011, 0.3348, 0.0118], ["Si", 0.1662, 0.6669, 0.0556], ["Si", 0.333, 0.9995, 0.0559], ["Si", 0.1667, 0.1668, 0.0547], ["Si", 0.3334, 0.5, 0.0552], ["Si", 0.4998, 0.8327, 0.0555], ["Si", 0.5002, 0.3335, 0.0552], ["Si", 0.6667, 0.6674, 0.0546], ["Si", 0.8336, 0.0005, 0.0551], ["Si", 0.6662, 0.1672, 0.0552], ["Si", 0.8333, 0.5006, 0.0554], ["Si", 0.9995, 0.8332, 0.0549], ["Si", 0.0004, 0.3333, 0.0545], ["C", 0.1667, 0.5, 0.069], ["C", 0.3333, 0.8333, 0.069], ["C", 0.1667, 1.0, 0.069], ["C", 0.3333, 0.3333, 0.069], ["C", 0.5, 0.6667, 0.069], ["C", 0.5, 0.1667, 0.069], ["C", 0.6667, 0.5, 0.069], ["C", 0.8333, 0.8333, 0.069], ["C", 0.6667, 1.0, 0.069], ["C", 0.8333, 0.3333, 0.069], ["C", 0.0, 0.6667, 0.069], ["C", 0.0, 0.1667, 0.069], ["Si", 0.1667, 0.5, 0.1106], ["Si", 0.3333, 0.8333, 0.1106], ["Si", 0.1667, 1.0, 0.1106], ["Si", 0.3333, 0.3333, 0.1106], ["Si", 0.5, 0.6667, 0.1106], ["Si", 0.5, 0.1667, 0.1106], ["Si", 0.6667, 0.5, 0.1106], ["Si", 0.8333, 0.8333, 0.1106], ["Si", 0.6667, 1.0, 0.1106], ["Si", 0.8333, 0.3333, 0.1106], ["Si", 0.0, 0.6667, 0.1106], ["Si", 0.0, 0.1667, 0.1106], ["C", 0.1667, 0.6667, 0.1245], ["C", 0.3333, 0.0, 0.1245], ["C", 0.1667, 0.1667, 0.1245], ["C", 0.3333, 0.5, 0.1245], ["C", 0.5, 0.8333, 0.1245], ["C", 0.5, 0.3333, 0.1245], ["C", 0.6667, 0.6667, 0.1245], ["C", 0.8333, 0.0, 0.1245], ["C", 0.6667, 0.1667, 0.1245], ["C", 0.8333, 0.5, 0.1245], ["C", 0.0, 0.8333, 0.1245], ["C", 0.0, 0.3333, 0.1245], ["Si", 0.1667, 0.6667, 0.1659], ["Si", 0.3333, 0.0, 0.1659], ["Si", 0.1667, 0.1667, 0.1659], ["Si", 0.3333, 0.5, 0.1659], ["Si", 0.5, 0.8333, 0.1659], ["Si", 0.5, 0.3333, 0.1659], ["Si", 0.6667, 0.6667, 0.1659], ["Si", 0.8333, 0.0, 0.1659], ["Si", 0.6667, 0.1667, 0.1659], ["Si", 0.8333, 0.5, 0.1659], ["Si", 0.0, 0.8333, 0.1659], ["Si", 0.0, 0.3333, 0.1659], ["C", 1.0, 0.5, 0.1796], ["C", 0.1667, 0.8333, 0.1796], ["C", 0.0, 0.0, 0.1796], ["C", 0.1667, 0.3333, 0.1796], ["C", 0.3333, 0.6667, 0.1796], ["C", 0.3333, 0.1667, 0.1796], ["C", 0.5, 0.5, 0.1796], ["C", 0.6667, 0.8333, 0.1796], ["C", 0.5, 1.0, 0.1796], ["C", 0.6667, 0.3333, 0.1796], ["C", 0.8333, 0.6667, 0.1796], ["C", 0.8333, 0.1667, 0.1796], ["Si", 1.0, 0.5, 0.2212], ["Si", 0.1667, 0.8333, 0.2212], ["Si", 0.0, 0.0, 0.2212], ["Si", 0.1667, 0.3333, 0.2212], ["Si", 0.3333, 0.6667, 0.2212], ["Si", 0.3333, 0.1667, 0.2212], ["Si", 0.5, 0.5, 0.2212], ["Si", 0.6667, 0.8333, 0.2212], ["Si", 0.5, 1.0, 0.2212], ["Si", 0.6667, 0.3333, 0.2212], ["Si", 0.8333, 0.6667, 0.2212], ["Si", 0.8333, 0.1667, 0.2212], ["C", 0.1667, 0.6667, 0.2351], ["C", 0.3333, 0.0, 0.2351], ["C", 0.1667, 0.1667, 0.2351], ["C", 0.3333, 0.5, 0.2351], ["C", 0.5, 0.8333, 0.2351], ["C", 0.5, 0.3333, 0.2351], ["C", 0.6667, 0.6667, 0.2351], ["C", 0.8333, 0.0, 0.2351], ["C", 0.6667, 0.1667, 0.2351], ["C", 0.8333, 0.5, 0.2351], ["C", 0.0, 0.8333, 0.2351], ["C", 0.0, 0.3333, 0.2351], ["H", 0.1667, 0.6667, 0.2586], ["H", 0.3333, 0.0, 0.2586], ["H", 0.1667, 0.1667, 0.2586], ["H", 0.3333, 0.5, 0.2586], ["H", 0.5, 0.8333, 0.2586], ["H", 0.5, 0.3333, 0.2586], ["H", 0.6667, 0.6667, 0.2586], ["H", 0.8333, 0.0, 0.2586], ["H", 0.6667, 0.1667, 0.2586], ["H", 0.8333, 0.5, 0.2586], ["H", 0.0, 0.8333, 0.2586], ["H", 0.0, 0.3333, 0.2586], ["O", 0.4618, 0.8592, 0.8483], ["O", 1.0, 0.5263, 0.9641], ["Ta", 0.8186, 0.4907, 0.9345], ["Ta", 0.1769, 0.6615, 0.9364], ["In", 0.0019, 0.1491, 0.6652], ["In", 0.1682, 0.4093, 0.8408], ["O", 0.6645, 0.8635, 0.9639], ["In", 0.3918, 0.0568, 0.7608], ["O", 0.914, 0.7164, 0.8515], ["O", 0.3185, 0.8307, 0.7864], ["O", 0.1566, 0.2569, 0.9087], ["Ta", 0.715, 0.1216, 0.7283], ["O", 0.3992, 0.2659, 0.9141], ["O", 0.4135, 0.5433, 0.9071], ["O", 0.984, 0.3021, 0.8662], ["O", 0.843, 0.1771, 0.64], ["O", 0.3503, 0.3653, 0.7998], ["O", 0.821, 0.4468, 0.8311], ["O", 0.0301, 0.7883, 0.7917], ["O", 0.9933, 0.0002, 0.9633], ["Ta", 0.2951, 0.2943, 0.7129], ["O", 0.1938, 0.3449, 0.9626], ["O", 0.1953, 0.9987, 0.9146], ["O", 0.5702, 0.1599, 0.7338], ["O", 0.8767, 0.2583, 0.7017], ["O", 0.1627, 0.337, 0.6388], ["O", 0.3394, 0.6973, 0.6356], ["O", 0.2705, 0.2953, 0.8546], ["O", 0.0016, 0.6702, 0.9199], ["O", 0.5084, 0.9936, 0.6362], ["In", 0.5077, 0.7213, 0.8754], ["O", 0.0899, 0.546, 0.7015], ["O", 0.4712, 0.4161, 0.6972], ["In", 0.0023, 0.8549, 0.9373], ["O", 0.8364, 0.6624, 0.9621], ["O", 0.8028, 0.6382, 0.6385], ["In", 0.5093, 0.5678, 0.8158], ["O", 0.7447, 0.4417, 0.6887], ["O", 0.3255, 0.1313, 0.6378], ["O", 0.6371, 0.8352, 0.6399], ["O", 0.5967, 0.8611, 0.9088], ["O", 0.8446, 0.0985, 0.9125], ["O", 0.9835, 0.07, 0.7661], ["Ta", 0.2289, 0.9697, 0.6653], ["O", 0.3519, 0.1484, 0.9652], ["Ta", 0.6515, 0.5164, 0.6661], ["O", 0.3131, 0.8346, 0.9185], ["O", 0.9173, 0.0068, 0.7013], ["O", 0.8071, 0.1576, 0.9642], ["O", 0.5656, 0.4096, 0.8328], ["O", 0.1661, 0.8312, 0.6354], ["O", 0.7958, 0.8054, 0.746], ["O", 0.1237, 0.574, 0.8239], ["O", 0.4048, 0.6831, 0.6866], ["O", 0.9468, 0.7002, 0.733], ["Ta", 0.8874, 0.8205, 0.7071], ["O", 0.6032, 0.7406, 0.79], ["O", 0.4729, 0.1557, 0.7995], ["Ta", 0.7457, 0.5361, 0.856], ["O", 0.2007, 0.8652, 0.8387], ["O", 0.2978, 0.2016, 0.7502], ["Ta", 0.3504, 0.3961, 0.933], ["O", 0.5008, 0.4898, 0.6383], ["Ta", 0.392, 0.2287, 0.8248], ["Ta", 0.1554, 0.22, 0.779], ["O", 0.8718, 0.2995, 0.7546], ["In", 0.9431, 0.4202, 0.7976], ["Ta", 0.0435, 0.4015, 0.7275], ["O", 0.4894, 0.4854, 0.9636], ["O", 0.0476, 0.8486, 0.6853], ["Ta", 0.0332, 0.8887, 0.8299], ["O", 0.0157, 0.0009, 0.6388], ["O", 0.1913, 0.364, 0.7468], ["Ta", 0.3757, 0.0304, 0.9353], ["O", 0.1416, 0.504, 0.9134], ["O", 0.0789, 0.5505, 0.7604], ["O", 0.2287, 0.9038, 0.7374], ["O", 0.5568, 0.102, 0.9184], ["O", 0.4895, 0.9854, 0.9655], ["O", 0.7307, 0.4991, 0.8976], ["O", 0.6863, 0.3639, 0.9636], ["Ta", 0.7769, 0.8971, 0.7774], ["O", 0.0665, 0.008, 0.8646], ["Ta", 0.9897, 0.2896, 0.9054], ["Ta", 0.5017, 0.8575, 0.6665], ["O", 0.7166, 0.6925, 0.6882], ["Ta", 0.6667, 0.0054, 0.936], ["Ta", 0.2957, 0.7685, 0.8252], ["O", 0.1478, 0.3357, 0.6953], ["Ta", 0.2353, 0.1526, 0.8842], ["O", 0.3064, 0.6583, 0.9651], ["O", 0.8618, 0.3597, 0.9181], ["O", 0.8793, 0.9099, 0.8137], ["O", 0.3614, 0.6004, 0.8399], ["O", 0.0602, 0.3021, 0.8024], ["O", 0.1862, 0.0943, 0.8082], ["In", 0.827, 0.3461, 0.662], ["O", 0.3778, 0.1355, 0.8613], ["O", 0.0125, 0.4977, 0.6388], ["O", 0.6975, 0.0092, 0.7619], ["O", 0.2313, 0.1321, 0.6909], ["In", 0.2115, 0.5308, 0.6643], ["O", 0.3565, 0.9209, 0.6814], ["O", 0.643, 0.649, 0.8547], ["Ta", 0.0963, 0.7423, 0.7577], ["O", 0.1781, 0.8417, 0.964], ["O", 0.6348, 0.9856, 0.6973], ["O", 0.6571, 0.3433, 0.6377]]}, "definitions": "The barrier for holes is the channel's valence edge less the insulator's, and that for electrons is the insulator's conduction edge less the channel's. By our own rule, the glass's valence edge passes over one filled level for every 20 anions, which in oxides usually puts it 0.2 to 0.7 eV under the highest, and with nitrogen can put it further. Its conduction edge passes over up to as many empty levels that are spread over fewer than ten atoms.", "run_times": ["r²SCAN and HSE06 on the channel's crystal (8 atoms): 8 s on 16 vCPUs (Intel Xeon).", "melt, quench and vibrations of the glass with PET-MAD, 6 runs (96 atoms): 2,368 to 2,606 s each on 4 vCPUs (AMD EPYC).", "r²SCAN relaxation of the glass in the DFT code, 6 runs (96 atoms): 243 to 528 s each on 16 vCPUs (AMD EPYC).", "levels of the glass in the DFT code, once with HSE06 and twice with dielectric-dependent PBE0, 6 runs (96 atoms): 219 to 619 s each on 16 vCPUs (AMD EPYC, Intel Xeon).", "melt and quench of the insulator on the channel with PET-MAD, 10 runs (276 atoms): 1,402 to 4,971 s each on 16 vCPUs (AMD EPYC, Intel Xeon).", "r²SCAN relaxation of the stack in the DFT code, 10 runs (372 atoms): 168 to 1,017 s each on 16 vCPUs (AMD EPYC, Intel Xeon)."]}